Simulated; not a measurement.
{"formula": "Cs2HgMoCl6", "space_group": "R-3m", "property": "Bader charges", "method": {"name": "r²SCAN+U+rVV10 (U = 2.7 eV on Mo), with Bader's analysis of the density", "program": "our DFT code", "known_error": "In our tests on over 100 crystals, our DFT code's and VASP's mean charges of an element differed by 0.01 e in the median, and by about 0.3 e at most, in perchlorates, where our DFT code's match a calculation with all the electrons."}, "notes": ["Sites are numbered by element in the order of the structure's list, and are given only where an element's atoms differ by 0.05 e or more.", "A Bader charge is not an oxidation state: in a salt it's usually smaller, and in an alloy it also counts how the atoms share the space.", "Our own script averages the atoms' charges, and gives any maximum of the density on a bond between two like atoms of a non-metal or metalloid to those atoms.", "The values leave out spin–orbit coupling.", "The remaining notes are on the crystal's structure and ground state.", "r²SCAN+U+rVV10 can choose the wrong magnetic order, or give one to a crystal that really has none."], "caution": "The crystal's structure or ground state is in some doubt; see the notes after the results.", "structure": {"cell": {"a": 7.355, "c": 39.438}, "sites": [["Cs", "6c", 0, 0, 0.1244], ["Cs", "6c", 0, 0, 0.2952], ["Hg", "6c", 0, 0, 0.4132], ["Mo", "3a", 0, 0, 0], ["Mo", "3b", 0, 0, 0.5], ["Cl", "18h", 0.1574, 0.8426, 0.0368], ["Cl", "18h", 0.1625, 0.8375, 0.4649]], "relaxed_in": "r²SCAN+U+rVV10 (U = 2.7 eV on Mo)", "starting_structure": "a calculated one from the Alexandria database"}, "values": {"mean_charges_e": {"Cs": 0.89, "Hg": 0.56, "Mo": 1.7, "Cl": -0.67}, "charges_of_unlike_sites_e": {"Mo1": 1.67, "Mo2": 1.74}, "mean_basin_volumes_Å3": {"Cs": 39.6, "Hg": 25.4, "Mo": 14.0, "Cl": 31.2}}, "ground_state": {"method": "r²SCAN+U+rVV10", "program": "our DFT code", "energy_above_hull_meV_per_atom": 105, "magnetic_order": "antiferromagnetic", "kind_of_order_is_decided_in_this_method": false}, "notes_on_the_results": {"notes": ["The remaining notes are on the crystal's structure and ground state.", "The crystal's relaxation moved far from the starting structure.", "The crystal's strongest bonds, judged by their lengths, formed layers before its relaxation, and now form a three-dimensional network.", "In its magnetic order, a distortion shifts atoms by up to 0.03 Å, which is averaged out in the structure that is given.", "The ground state's band edges weren't searched for again with spin–orbit coupling, so its gap with that may be too wide.", "The gap in r²SCAN+U+rVV10 may be too narrow, but a U on Mo or W can also open a gap in a crystal that is really a metal."]}, "run_times": {"this_property": ["Our DFT code, r²SCAN+U+rVV10 single point with Bader charges (40 atoms, 100 k-points, spin-polarised): 6.1 min on 16 vCPUs (Intel Xeon)."]}}